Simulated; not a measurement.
{"formula": "Sr2FeInO5", "space_group": "Cmc2_1", "property": "refractive index and optical absorption", "method": {"name": "r²SCAN+U by independent particles, moved to HSE06's gap, without excitons, local fields, phonons or spin–orbit coupling", "program": "dft", "known_error": "We have no test on magnets, and in our tests on 54 other crystals with direct gaps over 1.2 eV, it missed the refractive index measured below the gap by 3% on average."}, "notes": ["In a magnet one shift for all transitions is crude, and those within an ion's own shell, which colour many such crystals, are missing.", "Spin–orbit coupling, which is left out, may change the gap and this spectrum.", "The onsets share the error of HSE06's gap. In our tests on 44 magnetic insulators of 3d metals, HSE06 missed the measured gap, mostly an edge of absorption, by 0.7 eV on average, and was usually too wide.", "The remaining notes are on the crystal's structure and ground state.", "In our tests on oxides, the gap in r²SCAN with a U missed measured ones by 0.5 eV on average, and was about as often too wide as too narrow.", "r²SCAN+U can choose the wrong magnetic order, or give one to a crystal that really has none."], "caution": "The crystal's structure or ground state is in some doubt; see the notes after the results.", "structure": {"cell": {"a": 3.328, "b": 14.189, "c": 10.471}, "sites": [["Sr", "4a", 0, 0.1179, 0], ["Sr", "4a", 0, 0.1328, 0.4223], ["Fe", "4a", 0, 0.4925, 0.2351], ["In", "4a", 0, 0.2168, 0.703], ["O", "4a", 0, 0.0544, 0.6729], ["O", "4a", 0, 0.286, 0.0661], ["O", "4a", 0, 0.2976, 0.3367], ["O", "4a", 0, 0.3752, 0.6983], ["O", "4a", 0, 0.4998, 0.9128]], "relaxed_in": "r²SCAN+U (U = 2.5 eV on Fe)", "starting_structure": "a calculated one from the Alexandria database"}, "values": {"refractive_index_at_long_wavelengths": 1.97, "electronic_permittivity": 3.87, "refractive_index_at_589_nm": 2.02, "refractive_index_at_589_nm_by_polarisation": {"along a": 2.04, "along b": 2.01, "along c": 2.0}, "birefringence_at_long_wavelengths": 0.042, "birefringence_at_589_nm": 0.044, "abbe_number": 26, "onset_of_direct_absorption_at_1_per_μm_eV": 4.32, "onset_above_band_gap_eV": 0.15, "onset_of_direct_absorption_at_10_per_μm_eV": 4.55, "direct_absorption_at_589_nm_per_μm": 0, "efficiency_of_an_ideal_solar_cell_0.5_μm_thick_by_direct_absorption_percent": 0.0}, "ground_state": {"method": "r²SCAN+U", "program": "dft", "energy_above_hull_meV_per_atom": 42, "magnetic_order": "antiferromagnetic"}, "notes_on_the_results": {"notes": ["Every transition is moved up by 0.99 eV, which makes the least direct gap 4.29 eV, as in HSE06. The band gap in HSE06 is 4.17 eV, and without phonons nothing is absorbed between the two.", "The transition across r²SCAN+U's least direct gap is weak: its Kane energy 2|p|²/m is 0.27 eV, as a mean over polarisations (0.00 along a, 0.81 along b and 0.00 along c). The first transition at that point whose mean Kane energy is 1 eV or more lies 0.24 eV higher.", "The polarisations' onsets lie close together: their spread, from where one reaches 1 per μm to where all do, is 0.02 eV.", "Up to 11 eV, the mean ε₂, smoothed by 0.1 eV, has peaks of 3.1 at 6.1 eV and 3.6 at 10.1 eV.", "The remaining notes are on the crystal's structure and ground state.", "The crystal's relaxation moved far from the starting structure."]}, "run_times": {"this_property": ["HSE06 single point with band energies (36 atoms, 12 k-points, bands at 7 k-points, spin-polarised): 1.8 min on 16 vCPUs (AMD EPYC).", "r²SCAN+U single point with independent-particle optics (36 atoms, 90 k-points, 325 bands, k·p interpolation between the k-points, spin-polarised): 6.6 min on 16 vCPUs (AMD EPYC).", "r²SCAN+U single point with independent-particle optics (36 atoms, 90 k-points, 1 k-point for the optics, 116 empty bands, spin-polarised): 1.9 min on 16 vCPUs (AMD EPYC).", "Together these used 2.7 vCPU-hours."]}}